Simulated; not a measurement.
{"formula": "Co2Mn3O8", "space_group": "Pmn2_1", "property": "surface energy and band edges", "of": {"face": "(0 0 1)", "terminations": ["Co, with 4 O at 0.99 Å beneath it as cut", "Co, with 4 O at 0.65 Å beneath it as cut"]}, "method": {"name": "r²SCAN+U (U = 2.3 eV on Co and 1.7 eV on Mn) on a slab", "program": "dft"}, "notes": ["The cut breaks 14.2 Co–O (1.96 to 2.31 Å) bonds per nm², for the two new faces together.", "The slab's two sides differ, so its energy and stress are their means, and any pair of numbers is in the order of the terminations.", "With a U, the d or f electrons at a face may have several states, and no other was sought.", "The slab is bare and stoichiometric. A learned potential (PET-OMat) chose its cut.", "The remaining notes are on the crystal's structure and ground state.", "In our tests on oxides, the gap in r²SCAN with a U missed measured ones by 0.5 eV on average, and was about as often too wide as too narrow.", "r²SCAN+U can choose the wrong magnetic order, or give one to a crystal that really has none."], "caution": "Some of these results are doubtful; see the notes after them.", "structure": {"cell": {"a": 5.745, "b": 4.915, "c": 9.324}, "sites": [["Co", "2a", 0, 0.1712, 0], ["Co", "2a", 0, 0.173, 0.3958], ["Mn", "2a", 0, 0.8235, 0.6826], ["Mn", "4b", 0.2405, 0.6667, 0.1846], ["O", "2a", 0, 0.1582, 0.7901], ["O", "2a", 0, 0.493, 0.5771], ["O", "2a", 0, 0.5411, 0.0706], ["O", "2a", 0, 0.8099, 0.2929], ["O", "4b", 0.2216, 0.016, 0.5657], ["O", "4b", 0.237, 0.655, 0.7881]], "relaxed_in": "r²SCAN+U (U = 2.3 eV on Co and 1.7 eV on Mn)", "starting_structure": "a measured one from the Crystallography Open Database", "slab": {"atoms": 78, "thickness_A": 28.0, "surface_cell": {"a": 4.91, "b": 5.75, "gamma": 90.0}}}, "values": {"mean_surface_energy_J_per_m2": null, "ionisation_energy_eV": null, "electron_affinity_eV": null}, "ground_state": {"method": "r²SCAN+U", "program": "dft", "energy_above_hull_meV_per_atom": 0, "magnetic_order": "ferrimagnetic"}, "notes_on_the_results": {"notes": ["As cut, the slab has an electric field inside, from a polar cut or from charge that passes between its sides, and it wasn't relaxed. Another termination of this face needn't have one. Such a field tilts a slab's levels, and makes its energy depend on its thickness. So its figures are unreliable, and none is given as a value."], "on_the_method": {"known_error": "None applies, since it gives no value."}}, "run_times": {"this_property": ["The learned potential PET-OMat, first guess at the structure, which DFT may not use (26 atoms): 9 s on 4 vCPUs (Intel Xeon).", "The learned potential PET-OMat, screening and relaxations of candidate slabs, 5 runs: from 82 s (at most 96 atoms, 1 face) to 3.5 min (at most 200 atoms, 5 faces) on 16 vCPUs (AMD EPYC), summing to 11 min.", "r²SCAN+U single point, 16 runs (spin-polarised): from 18 s (26 atoms, 75 k-points) to 21 min (78 atoms, 110 k-points, cell with vacuum) on 16 vCPUs, summing to 48 min.", "r²SCAN+U single point, 3 runs (26 atoms, spin-polarised): from 56 s (60 k-points) to 72 s (63 k-points) on 4 vCPUs (AMD EPYC), summing to 3.1 min.", "r²SCAN+U relaxation in a fixed cell, 11 runs (spin-polarised): from 39 s (26 atoms, 63 k-points, 5 steps) to 10 min (130 atoms, 6 k-points, cell with vacuum, 6 steps) on 16 vCPUs (AMD EPYC), summing to 38 min.", "r²SCAN+U single point with band energies, 3 runs (spin-polarised, cell with vacuum): from 4.5 min (78 atoms, 15 k-points, bands at 22 k-points) to 13 min (130 atoms, 16 k-points, bands at 17 k-points) on 16 vCPUs (AMD EPYC), summing to 22 min.", "r²SCAN+U single point with band energies (26 atoms, 32 k-points, bands at 1 k-point, spin-polarised): 38 s on 4 vCPUs (AMD EPYC).", "HSE06 single point with band energies (26 atoms, 32 k-points, bands at 2 k-points, spin-polarised): 6.8 min on 16 vCPUs (Intel Xeon).", "HSE06 single point (52 atoms, 6 k-points, spin-polarised, cell with vacuum): 82 min on 16 vCPUs (AMD EPYC).", "HSE06 single point (78 atoms, 6 k-points, spin-polarised, cell with vacuum): 6.5 h on 32 vCPUs (AMD EPYC).", "HSE06 single point, with its SCF unconverged (52 atoms, 8 k-points, spin-polarised, cell with vacuum): 16 min on 16 vCPUs (AMD EPYC).", "HSE06 single point, unfinished (52 atoms, 8 k-points, spin-polarised, cell with vacuum): 20 h on 16 vCPUs (AMD EPYC).", "Together these used 588 vCPU-hours.", "These runs were for 5 cuts of its faces together."]}}